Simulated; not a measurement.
{"formula": "FeRu2Ir", "space_group": "Pnma", "property": "Mössbauer parameters", "of": {"nucleus": "193Ir"}, "method": {"name": "r²SCAN", "program": "dft", "known_error": "These runs use the DFT code's usual PAW data, as the ground state did."}, "notes": ["The hyperfine field rests on the calculated magnetic order, leaves out its orbital and dipolar parts, which can be as large, and isn't given as a value. It has hardly been tested at this nucleus, and may be several times off.", "Spin–orbit coupling is left out, which can move the gradients at and beside Ir. In our tests it moved some heavy elements' by next to nothing, and Bi's in Bi₂Se₃ by over half.", "The gradients are those of the magnetic state, whose order, uneven filling of the orbitals or slight distortion can give a site a gradient or an asymmetry that the structure's symmetry forbids.", "The remaining notes are on the crystal's structure and ground state.", "r²SCAN puts the magnetic metals Cr, Fe and Co too low in energy beside many of their compounds, so one that has been made can seem unstable, most of all where that element is among its competing phases.", "r²SCAN can give a metal moments that are too large, or that the real one lacks, and can choose the wrong order."], "values": {"sites": {"Ir": {"isomer_shift_mm_per_s": 1.01, "quadrupole_splitting_mm_per_s": 0.38, "Vzz_1e21_V_per_m2": 2.46, "asymmetry": 0.01, "Vzz_axis": "along its bonds to Fe and Ir", "contact_hyperfine_field_T": null}}}, "structure": {"cell": {"a": 4.666, "b": 4.277, "c": 10.66}, "sites": [["Fe", "4c", 0.0834, 0.25, 0.0635], ["Ru", "4c", 0.0897, 0.25, 0.8185], ["Ru", "4c", 0.0966, 0.25, 0.5607], ["Ir", "4c", 0.0761, 0.25, 0.3123]], "relaxed_in": "r²SCAN", "starting_structure": "a calculated one from the Alexandria database"}, "ground_state": {"method": "r²SCAN", "program": "dft", "energy_above_hull_meV_per_atom": 118, "magnetic_order": "antiferromagnetic"}, "notes_on_the_results": {"notes": ["The parameters are for atoms at rest. Velocities are for the γ ray of 73 keV. The splitting has the sign of eQVzz, for the ground level's tabulated quadrupole moment Q of +751 mb (Stone, IAEA, INDC(NDS)-0833, 2021).", "At Ir the calculation gives a contact hyperfine field of size 10.0 T.", "By Löwdin's projections in the DFT code, Ir's d orbitals hold 7.84 electrons, and dxy + dx²−y² − (dxz + dyz)/2 − dz² is −0.03, with z along the axis of Vzz. These counts move charge from anions to cations, so they compare only between sites with like neighbours, and to about 0.03 electron. A positive imbalance makes Vzz more positive, but uneven p orbitals, which aren't counted, often outweigh it.", "The isomer shift is against Ir metal, from the density at the nucleus by a straight line that is fitted to the measured shifts of 7 sites. So few sites make the known error itself unsure, and five of them are complex ions, which we calculated in salts of our own choice."]}, "run_times": {"this_property": ["r²SCAN single point with electric field gradients (16 atoms, 880 k-points, spin-polarised): 2.5 min on 16 vCPUs (Intel Xeon).", "r²SCAN single point with electric field gradients on a coarser k-mesh as a check (16 atoms, 432 k-points, spin-polarised): 1.7 min on 16 vCPUs (Intel Xeon).", "r²SCAN single point (16 atoms, 480 k-points, spin-polarised): 72 s on 16 vCPUs (AMD EPYC).", "Together these used 86 vCPU-minutes."]}}